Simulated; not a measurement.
{"formula": "HfMo2", "space_group": "Fd-3m", "property": "relaxed structure and ground state", "method": {"name": "PBEsol", "program": "VASP 6.6.1", "in_general": "The crystal is relaxed with density functional theory in VASP, a plane-wave PAW code, using PBEsol, a GGA functional, with spin. DFT starts from a learned potential's guess (PET-MAD or PET-OMat) where that lies near the starting structure, and from the starting structure too where the guess goes far. A few collinear magnetic orders are tried wherever a moment survives, and the relaxation keeps the starting symmetry unless such an order lowers it. All this is at 0 K, for perfectly ordered crystals, without zero-point energy, spin–orbit coupling, a Hubbard U or long-range dispersion forces. VASP gives the energies, forces and stresses, and our own optimiser moves the atoms and the cell, with the stress corrected for the finite cutoff."}, "values": {"volume_Å3_per_atom": 17.51, "density_g_per_cm3": 11.71, "formation_energy_eV_per_atom": -0.156, "band_gap_eV": 0.0, "magnetic_order": "none"}, "structure": {"origin_choice": 2, "cell": {"a": 7.491}, "sites": [["Hf", "8a", 0.125, 0.125, 0.125], ["Mo", "16d", 0.5, 0.5, 0.5]], "relaxed_in": "PBEsol", "starting_structure": "a measured one from the Crystallography Open Database", "before_relaxation": {"space_group": "Fd-3m", "origin_choice": 2, "cell": {"a": 7.545}, "sites": [["Hf", "8a", 0.125, 0.125, 0.125], ["Mo", "16d", 0.5, 0.5, 0.5]]}}, "measured": ["Measured at an unlisted temperature: a = 7.545 Å (Rapp, Journal of the Less-Common Metals 21, 27, 1970; COD 1522747). The relaxed volume is 2.1% smaller."], "notes_on_the_results": {"notes": ["Relaxed HfMo₂: space group Fd-3m, 6 atoms in the primitive cell, 17.51 Å³ per atom, 11.71 g/cm³", "Neighbours: Hf has 12 Mo at 3.11 Å and 4 Hf at 3.24 Å. Mo has 6 Mo at 2.65 Å and 6 Hf at 3.11 Å [icosahedron].", "Formation energy: −0.156 eV per atom, from hcp Hf (space group P6_3/mmc) and bcc Mo (space group Im-3m).", "Magnetism: no moments. No lower state came from starting with parallel spins.", "Band gap (PBEsol): none, so it is a metal. The density of states at the Fermi level, averaged over about 0.1 eV, is 0.50 per eV per atom."]}, "run_times": {"this_calculation": ["VASP, PBEsol single point, 4 runs (6 atoms): from 18 s (432 k-points) to 47 s (6×6×6 k-mesh, spin-polarised, light settings) on 16 vCPUs, summing to 2.1 min.", "The learned potential PET-OMat, finite-difference Hessian to precondition DFT's relaxation (6 atoms): 11 s on 4 vCPUs (AMD EPYC).", "VASP, PBEsol relaxation (6 atoms, 6×6×6 k-mesh, 3 steps): 32 s on 16 vCPUs (Intel Xeon).", "VASP, PBEsol single point with band energies (6 atoms, 432 k-points, bands at 45 k-points): 31 s on 16 vCPUs (AMD EPYC).", "Together these used 51 vCPU-minutes."]}}